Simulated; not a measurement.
{"material": "amorphous SiO₂/largely crystalline HfO₂ with an oxide layer of 75% Gd and 25% Ra", "family": "dipole layers between amorphous silica and largely crystalline hafnia", "design": {"dopant": "Gd", "codopant": "Ra", "share": 25}, "added_cations_1e14_per_cm2": {"Gd": 5.44, "Ra": 1.81}, "method": "Learned potentials made this structure. NEP89 quenched the two films, and PET-MAD relaxed them, and then, with every mass set to 25 u, melted the middle of the stack at 5000 K, held it at 3200 K for 4.5 ps, cooled it to 1400 K in 9 ps and then to 100 K, and relaxed it. r²SCAN in VASP at 420 eV (PAW, Γ point, dipole correction) then relaxed it for up to 12 steps, towards 0.12 eV/Å. Atoms tagged 0 stayed where the potentials put them, and those tagged 2 moved as one body. A threshold shift is the vacuum step of a blank, which is the same stack with a layer of HfO₂, less this stack's. The learned potential is poor for open 4f shells, so it melted Y in place of Gd, and only the DFT relaxation tells the two apart. There Gd is trivalent, with its 4f electrons held in the core, so their levels are left out of the gap. Our DFT code has no PAW file of Eu, Gd or Yb with 4f in the core, so VASP calculated these cells. The undoped ones are our DFT code's.", "check_against_measurements": "This method missed its check: for six elements, differences between mean shifts were 0.32 V off, where 0.25 was allowed and predicting no change gives 0.44. That supports a large change's direction, and not its size. The other quantities are unchecked. Measured with Gd alone, in other stacks: about −0.35 V from a cap of unknown dose, though +0.11 V without the gate's silicon overlayer (Caraveo-Frescas et al., Applied Physics Letters, 2012). No measured shift was compared for Ra.", "limits": "There is no silicon channel, gate metal or fixed charge, and the layer was put at the interface by hand. The potentials have no explicit long-range electrostatics. PET-MAD's energies favour large dipoles more than r²SCAN's do, so it probably exaggerates differences between layers. The slab's free faces can set its gap. The melt's height is fixed by an assumed volume for each oxide, which the added thickness mostly repeats.", "note": "This is one small glass. Its step scatters from glass to glass by 0.6 to 1.2 V, depending on the layer, so only the mean of many is a prediction. A state's shares are of its weight inside VASP's PAW spheres, and another division would give other shares.", "zero_of_the_shifts": "The blank only adds HfO₂ to HfO₂, which should shift nothing, yet its vacuum step lies 0.26 ± 0.05 V from that of the stack with no layer, for an unknown cause. So the zero of these shifts is unsure by about that much, and those from the blank were mostly more negative than the measured ones.", "threshold_shift_of_all_cells_V": {"mean": -0.665, "standard_error": 0.073, "cells": 128, "mean_from_the_stack_with_no_layer": -0.4}, "r2SCAN": {"vacuum_step_hafnia_less_silica_eV": -0.578, "slab_gap_eV": 4.328, "highest_filled_state_shares": {"O": 0.92, "Si": 0.0, "Hf": 0.08, "Ra": 0.0, "Gd": 0.0}, "lowest_empty_state_shares": {"O": 0.32, "Si": 0.08, "Hf": 0.12, "Ra": 0.01, "Gd": 0.47}, "threshold_shift_V": -1.062, "largest_force_left_eV_per_angstrom": 0.173, "dopants": {"Gd": {"effective_coordination_number": 4.87, "oxygen_bond_angstrom": 2.257, "share_of_its_oxygens_on_Si": 0.5, "share_of_its_oxygens_on_Hf": 0.45}, "Ra": {"effective_coordination_number": 7.41, "oxygen_bond_angstrom": 2.885, "share_of_its_oxygens_on_Si": 0.06, "share_of_its_oxygens_on_Hf": 0.94}}, "Si_O_Si_bridges": 43, "oxygens_on_one_Si": 10, "O_O_bonds": 0}, "HSE06_on_that_structure": {"slab_gap_eV": 5.328}, "structure_from_the_learned_potentials": {"cell_angstrom": [10.5, 10.5, 29.0], "elements": "O O Si O Si O Si O O O O Si O Si O O Si O O O O O O Si O O O O Si O O O Si Si Si O O Si O O Si O Si O O Si Si O O Si O Si Si O Si Si O O O O O O O O O O O Si O O Si Si O O Hf Hf O O O Hf Hf O O O O Hf Hf O Hf O Hf Hf O O O O O O O Hf Hf O O O O O O O O O Hf Hf O O O Hf Hf O O Hf O Hf O O O O Hf O Hf Hf O Hf Hf O O O O O Hf O Hf O O O O Ra O O O Gd O O Gd O Gd Ra O Gd O O O Gd Gd", "tags": "0000110011101101010100000011000010000101101100111010111101000110010010101112212211121221222121112122111121111221121212222122211122211222121212211111111111111111111", "positions_angstrom": [[2.664, 7.051, 7.237], [5.564, 3.476, 7.709], [6.219, 0.589, 6.738], [2.446, 10.055, 8.648], [5.375, 2.645, 11.064], [6.34, 9.486, 9.574], [6.163, 3.412, 6.208], [1.375, 8.033, 5.204], [10.151, 10.272, 12.721], [6.758, 6.878, 9.842], [0.108, 7.867, 11.749], [8.824, 4.387, 7.026], [4.536, 2.31, 12.423], [8.197, 2.236, 11.506], [7.292, 1.156, 7.851], [9.609, 3.049, 11.408], [5.41, 6.345, 5.715], [4.249, 7.394, 9.418], [6.736, 7.254, 5.405], [0.263, 9.868, 10.063], [0.376, 8.959, 7.456], [8.032, 5.595, 7.706], [9.531, 3.603, 8.266], [0.558, 3.048, 8.288], [3.46, 4.846, 8.287], [6.916, 9.828, 6.004], [6.882, 3.253, 11.388], [5.578, 1.334, 10.124], [0.179, 8.973, 5.857], [4.008, 6.889, 5.02], [3.392, 2.081, 8.309], [5.607, 4.732, 5.391], [0.566, 3.802, 11.122], [7.649, 8.38, 6.196], [3.836, 6.4, 8.164], [9.908, 4.815, 5.886], [5.872, 1.86, 5.742], [0.571, 9.445, 11.625], [5.21, 6.528, 7.313], [1.34, 7.618, 9.496], [9.709, 9.711, 14.251], [7.77, 8.082, 7.806], [5.623, 8.041, 10.128], [9.331, 6.866, 9.6], [9.162, 8.438, 5.558], [3.307, 0.58, 7.686], [7.962, 6.819, 8.765], [2.092, 9.756, 11.985], [1.47, 3.489, 12.416], [0.934, 4.253, 5.78], [0.522, 5.39, 10.865], [4.21, 3.451, 8.572], [6.846, 0.543, 9.423], [0.71, 6.336, 15.654], [1.129, 9.133, 8.869], [1.562, 7.638, 15.167], [0.987, 2.714, 5.158], [4.518, 3.652, 10.166], [1.383, 4.032, 7.309], [1.86, 5.415, 5.147], [4.829, 0.07, 7.434], [1.125, 3.061, 9.79], [8.078, 1.04, 10.409], [2.594, 0.757, 6.231], [7.766, 3.491, 6.226], [8.22, 9.095, 14.335], [0.278, 0.039, 5.351], [2.464, 6.873, 5.617], [5.292, 8.206, 11.686], [0.528, 1.597, 7.54], [0.2, 6.913, 10.433], [1.073, 1.298, 6.01], [4.879, 3.546, 20.339], [4.907, 10.271, 14.388], [9.14, 5.094, 19.748], [2.518, 8.711, 23.559], [1.048, 8.714, 22.165], [10.289, 8.729, 18.088], [9.019, 8.722, 21.958], [2.52, 1.709, 23.558], [9.3, 8.53, 19.8], [10.22, 10.337, 20.306], [8.13, 1.37, 18.667], [1.373, 10.462, 23.979], [9.559, 0.61, 15.068], [2.52, 5.207, 23.556], [10.436, 3.46, 22.443], [2.24, 1.758, 14.35], [7.773, 5.212, 23.543], [3.818, 6.96, 23.929], [5.182, 6.961, 22.453], [4.446, 9.383, 16.209], [3.816, 10.46, 23.934], [10.395, 3.424, 20.259], [2.41, 8.352, 16.398], [5.206, 0.101, 20.284], [9.019, 1.711, 21.961], [2.614, 7.224, 14.016], [1.051, 5.21, 22.16], [5.18, 10.461, 22.456], [3.87, 1.786, 19.795], [7.735, 6.532, 19.448], [2.744, 0.05, 19.517], [5.197, 1.781, 18.202], [3.765, 8.715, 21.973], [7.593, 9.14, 19.123], [4.951, 6.956, 20.295], [2.754, 2.826, 18.454], [6.414, 10.306, 16.596], [6.295, 8.712, 22.16], [5.184, 3.46, 22.452], [5.255, 3.297, 16.928], [3.561, 3.443, 15.935], [6.297, 1.709, 22.166], [0.636, 1.117, 17.968], [10.438, 6.961, 22.442], [1.577, 9.63, 18.023], [9.07, 6.964, 23.911], [6.627, 10.459, 23.978], [7.772, 8.712, 23.544], [9.023, 5.213, 21.958], [4.014, 8.785, 19.869], [1.372, 3.461, 23.98], [9.068, 10.464, 23.921], [3.769, 1.708, 21.972], [4.949, 9.067, 18.137], [2.036, 2.101, 16.676], [9.976, 5.0, 17.937], [7.774, 1.71, 23.549], [10.434, 10.464, 22.446], [3.817, 3.457, 23.928], [6.539, 0.184, 18.581], [9.859, 1.611, 19.466], [6.297, 5.212, 22.158], [6.628, 3.465, 23.974], [1.375, 6.958, 23.974], [2.376, 8.062, 19.096], [9.067, 3.463, 23.914], [9.912, 4.872, 15.909], [3.769, 5.207, 21.972], [6.086, 5.236, 19.727], [1.051, 1.712, 22.164], [6.629, 6.963, 23.972], [9.419, 4.093, 14.049], [2.867, 0.268, 16.706], [7.62, 7.638, 16.709], [5.262, 7.756, 15.486], [7.941, 5.297, 15.736], [10.312, 6.819, 20.326], [7.091, 0.537, 14.684], [7.564, 3.945, 19.742], [0.529, 3.168, 15.891], [10.471, 2.24, 13.855], [0.418, 8.748, 14.735], [3.304, 3.762, 13.727], [2.128, 5.453, 19.222], [6.433, 2.685, 15.443], [4.7, 7.188, 13.5], [5.444, 5.004, 17.864], [5.12, 5.037, 13.599], [8.062, 1.839, 13.071], [7.22, 4.147, 14.04], [3.4, 0.471, 13.064]]}, "structure_after_r2SCAN": {"cell_angstrom": [10.5, 10.5, 29.0], "elements": "O O Si O Si O Si O O O O Si O Si O O Si O O O O O O Si O O O O Si O O O Si Si Si O O Si O O Si O Si O O Si Si O O Si O Si Si O Si Si O O O O O O O O O O O Si O O Si Si O O Hf Hf O O O Hf Hf O O O O Hf Hf O Hf O Hf Hf O O O O O O O Hf Hf O O O O O O O O O Hf Hf O O O Hf Hf O O Hf O Hf O O O O Hf O Hf Hf O Hf Hf O O O O O Hf O Hf O O O O Ra O O O Gd O O Gd O Gd Ra O Gd O O O Gd Gd", "tags": "0000110011101101010100000011000010000101101100111010111101000110010010101112212211121221222121112122111121111221121212222122211122211222121212211111111111111111111", "positions_angstrom": [[2.664, 7.051, 7.237], [5.564, 3.476, 7.709], [6.219, 0.589, 6.738], [2.446, 10.055, 8.648], [5.468, 2.612, 11.022], [6.348, 9.464, 9.5], [6.163, 3.412, 6.208], [1.375, 8.033, 5.204], [10.282, 10.133, 12.711], [6.745, 6.877, 9.84], [0.166, 7.746, 11.73], [8.824, 4.387, 7.026], [4.68, 2.209, 12.376], [8.282, 2.121, 11.463], [7.292, 1.156, 7.851], [9.687, 2.925, 11.331], [5.41, 6.345, 5.715], [4.245, 7.396, 9.407], [6.736, 7.254, 5.405], [0.29, 9.788, 10.071], [0.376, 8.959, 7.456], [8.032, 5.595, 7.706], [9.531, 3.603, 8.266], [0.558, 3.048, 8.288], [3.46, 4.846, 8.287], [6.916, 9.828, 6.004], [6.996, 3.167, 11.306], [5.618, 1.305, 10.066], [0.179, 8.973, 5.857], [4.008, 6.889, 5.02], [3.392, 2.081, 8.309], [5.607, 4.732, 5.391], [0.625, 3.714, 11.111], [7.649, 8.38, 6.196], [3.836, 6.4, 8.164], [9.908, 4.815, 5.886], [5.872, 1.86, 5.742], [0.667, 9.307, 11.606], [5.21, 6.528, 7.313], [1.342, 7.549, 9.445], [9.898, 9.452, 14.222], [7.77, 8.082, 7.806], [5.621, 8.064, 10.1], [9.326, 6.825, 9.604], [9.162, 8.438, 5.558], [3.307, 0.58, 7.686], [7.959, 6.815, 8.771], [2.208, 9.551, 11.888], [1.566, 3.378, 12.359], [0.934, 4.253, 5.78], [0.528, 5.296, 10.812], [4.21, 3.451, 8.572], [6.883, 0.506, 9.394], [0.788, 6.121, 15.542], [1.149, 9.091, 8.865], [1.726, 7.35, 15.058], [0.987, 2.714, 5.158], [4.582, 3.637, 10.157], [1.383, 4.032, 7.309], [1.86, 5.415, 5.147], [4.829, 0.07, 7.434], [1.188, 3.01, 9.754], [8.135, 0.928, 10.365], [2.594, 0.757, 6.231], [7.766, 3.491, 6.226], [8.438, 8.784, 14.257], [0.278, 0.039, 5.351], [2.464, 6.873, 5.617], [5.284, 8.313, 11.644], [0.528, 1.597, 7.54], [0.22, 6.822, 10.402], [1.073, 1.298, 6.01], [5.208, 3.147, 20.227], [5.084, 10.002, 14.33], [9.495, 4.722, 19.619], [2.843, 8.31, 23.424], [1.372, 8.312, 22.031], [10.552, 8.411, 17.981], [9.343, 8.321, 21.824], [2.845, 1.308, 23.424], [9.586, 8.124, 19.683], [10.534, 9.938, 20.197], [8.434, 0.962, 18.575], [1.697, 10.061, 23.845], [9.711, 0.339, 15.056], [2.844, 4.806, 23.422], [10.76, 3.059, 22.308], [2.448, 1.452, 14.202], [8.097, 4.811, 23.408], [4.142, 6.558, 23.794], [5.507, 6.56, 22.318], [4.668, 9.099, 16.128], [4.14, 10.059, 23.799], [10.72, 3.036, 20.161], [2.61, 8.078, 16.25], [5.52, -0.306, 20.179], [9.344, 1.31, 21.826], [2.745, 6.788, 13.921], [1.375, 4.808, 22.025], [5.504, 10.06, 22.321], [4.196, 1.366, 19.68], [8.074, 6.153, 19.355], [3.059, -0.324, 19.416], [5.523, 1.366, 18.14], [4.089, 8.314, 21.838], [7.861, 8.757, 19.078], [5.26, 6.564, 20.179], [3.178, 2.466, 18.289], [6.656, 9.953, 16.516], [6.619, 8.311, 22.025], [5.508, 3.059, 22.318], [5.358, 2.927, 16.932], [3.732, 3.124, 15.844], [6.621, 1.308, 22.032], [0.928, 0.804, 17.913], [10.762, 6.56, 22.307], [1.845, 9.265, 17.94], [9.394, 6.563, 23.776], [6.951, 10.058, 23.843], [8.096, 8.311, 23.41], [9.347, 4.812, 21.823], [4.31, 8.388, 19.735], [1.697, 3.06, 23.845], [9.392, 10.063, 23.787], [4.093, 1.307, 21.838], [5.227, 8.688, 18.02], [2.256, 1.763, 16.577], [10.328, 4.603, 17.848], [8.098, 1.309, 23.414], [10.759, 10.063, 22.311], [4.141, 3.055, 23.794], [6.844, -0.204, 18.485], [10.126, 1.225, 19.416], [6.621, 4.811, 22.024], [6.952, 3.063, 23.839], [1.699, 6.557, 23.84], [2.675, 7.7, 18.959], [9.392, 3.062, 23.779], [10.148, 4.563, 15.85], [4.093, 4.806, 21.838], [6.44, 4.84, 19.631], [1.375, 1.311, 22.029], [6.953, 6.562, 23.838], [9.619, 3.835, 13.988], [3.124, -0.036, 16.625], [7.73, 7.273, 16.682], [5.393, 7.466, 15.359], [8.183, 4.918, 15.79], [10.641, 6.439, 20.214], [7.266, 0.236, 14.603], [7.913, 3.565, 19.611], [0.798, 2.877, 15.771], [10.662, 1.949, 13.772], [0.686, 8.54, 14.578], [3.404, 3.613, 13.709], [2.593, 5.027, 19.344], [6.557, 2.382, 15.457], [4.83, 6.954, 13.374], [5.71, 4.629, 17.81], [5.296, 4.815, 13.501], [8.15, 1.682, 13.01], [7.378, 3.883, 14.07], [3.682, 0.223, 12.874]]}, "run_times": ["melt and quench of 2 cells with the learned potential PET-MAD, 64 runs (163 atoms): 2,218 to 5,334 s each on 4 vCPUs (AMD EPYC, Intel Xeon).", "r²SCAN relaxation in VASP, 128 runs (163 atoms): 1,166 to 4,806 s each on 16 vCPUs (AMD EPYC, Intel Xeon).", "HSE06 single point in VASP, 4 runs (163 atoms): 1,309 to 2,585 s each on 16 vCPUs (AMD EPYC, Intel Xeon)."]}